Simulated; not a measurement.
{"formula": "C4H4N4O2", "space_group": "Pccn", "property": "refractive index and optical absorption", "method": {"name": "r²SCAN+rVV10 by independent particles, moved to HSE06's gap, without excitons, local fields, phonons or spin–orbit coupling", "program": "dft", "known_error": "In our tests on three crystals of molecules or rare-gas atoms the refractive index was 6 to 9% too high, partly because their relaxed cells are denser than the measured ones."}, "notes": ["Local fields, which are strong in a molecule or a molecular ion, would lower the index most along its bonds, and can halve the birefringence, though they hardly changed a carbonate's.", "The onsets rest on HSE06's gap, which is too narrow in such crystals, and leave out excitons, which lower a real edge and so take back much of that error, or reverse it. In our two tests, that gap lay 0.3 and 0.4 eV above the measured edge of absorption.", "The remaining notes are on the crystal's structure and ground state.", "In a crystal of molecules, the gap in r²SCAN+rVV10 was typically 35 to 45% narrower than by G₀W₀ in our tests."], "caution": "The crystal's structure or ground state is in some doubt; see the notes after the results.", "values": {"refractive_index_at_long_wavelengths": 1.85, "electronic_permittivity": 3.49, "refractive_index_at_589_nm": 1.95, "refractive_index_at_589_nm_by_polarisation": {"along a": 1.68, "along b": 1.76, "along c": 2.42}, "birefringence_at_long_wavelengths": 0.56, "birefringence_at_589_nm": 0.737, "abbe_number": 9.8, "onset_of_direct_absorption_at_1_per_μm_eV": 3.48, "onset_above_band_gap_eV": 0.19, "onset_of_direct_absorption_at_10_per_μm_eV": 3.49, "direct_absorption_at_589_nm_per_μm": 0, "efficiency_of_an_ideal_solar_cell_0.5_μm_thick_by_direct_absorption_percent": 1.3}, "structure": {"cell": {"a": 3.984, "b": 6.72, "c": 20.988}, "sites": [["C", "4c", 0.25, 0.25, 0.0481], ["C", "4c", 0.25, 0.25, 0.1751], ["C", "8e", 0.0908, 0.0991, 0.141], ["H", "8e", 0.0357, 0.0216, 0.8344], ["H", "8e", 0.1333, 0.1356, 0.9617], ["O", "8e", 0.0502, 0.1409, 0.2709], ["N", "4c", 0.25, 0.25, 0.243], ["N", "4c", 0.25, 0.25, 0.4851], ["N", "8e", 0.0914, 0.0968, 0.0782]], "relaxed_in": "r²SCAN+rVV10", "starting_structure": "a measured one from the Crystallography Open Database"}, "ground_state": {"method": "r²SCAN+rVV10", "program": "dft", "energy_above_hull_meV_per_atom": 386, "magnetic_order": "none"}, "notes_on_the_results": {"notes": ["Every transition is moved up by 0.80 eV, which makes the least direct gap 3.48 eV, as in HSE06. The band gap in HSE06 is 3.29 eV, and without phonons nothing is absorbed between the two.", "The transition across r²SCAN+rVV10's least direct gap, at Γ, is allowed: its Kane energy 2|p|²/m is 1.30 eV, as a mean over polarisations (0.00 along a, 0.00 along b and 3.9 along c). That is summed over the 2 transitions within about 0.03 eV of the lowest. Another strong transition lies only 0.04 eV higher, and isn't counted.", "Some polarisation reaches 1 per μm at 3.48 eV, and at 3.63 eV all of them do, a spread of 0.15 eV. By axis, it is first reached at 3.59 eV along a, 3.63 eV along b and 3.48 eV along c.", "Up to 10 eV, the mean ε₂, smoothed by 0.1 eV, has 5 peaks, of which the lowest in energy and the most prominent are 6.2 at 3.6 eV, 1.9 at 5.1 eV, 3.8 at 7.2 eV and 1.6 at 8.9 eV.", "The mean indices, the absorption, its onsets and the efficiency are from n and k averaged over the three principal polarisations, whose permittivities are the eigenvalues of the complex tensor. The electronic permittivity is the mean of those eigenvalues in the static limit, and so needn't be the mean index squared.", "The remaining notes are on the crystal's structure and ground state.", "Another structure of this formula, one from the Materials Project in space group Pnma, made of separate C₂H₂ON₂ molecules, lies 128 meV per atom below the crystal."]}, "run_times": {"this_property": ["HSE06 single point with band energies (56 atoms, 18 k-points, bands at 7 k-points): 16 s on 32 vCPUs (AMD EPYC).", "r²SCAN+rVV10 single point with independent-particle optics (56 atoms, 30 k-points, 240 bands, k·p interpolation between the k-points): 54 s on 16 vCPUs (Intel Xeon).", "r²SCAN+rVV10 single point with independent-particle optics (56 atoms, 30 k-points, 1 k-point for the optics, 79 empty bands): 13 s on 16 vCPUs (AMD EPYC).", "Together these used 26 vCPU-minutes."]}}